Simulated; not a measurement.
{"formula": "Sc2Mn3Ru", "space_group": "P6_3/mmc", "property": "plasma frequency and Fermi velocity", "method": {"name": "r²SCAN", "program": "The DFT code and BoltzTraP2 26.3.1", "known_error": "In our tests on 28 metals, its plasma frequencies missed the measured ones by 13% in the median and were mostly too high, most of all in the magnets Fe and FeSn, at 1.7 and 2.6 times the measured."}, "notes": ["BoltzTraP2 interpolated the bands from 455 irreducible k-points. The sums over the Fermi surface are at 300 K, without spin–orbit coupling, averaged over magnetic domains. The plasma frequency is Drude's, unscreened. All electrons are taken to have one mean free path λ, which isn't calculated. Correlations that make electrons heavier are left out.", "These are the figures of the magnetic order that is given, and can change much with that order.", "The remaining notes are on the crystal's structure and ground state.", "A non-collinear magnetic order, of which none was calculated, may be lower.", "r²SCAN can give a metal moments that are too large, or that the real one lacks, and can choose the wrong order.", "r²SCAN's large moments on Mn made several metals' volumes over 5% too large in our tests."], "caution": "The crystal's structure or ground state is in some doubt; see the notes after the results.", "structure": {"cell": {"a": 5.121, "c": 8.595}, "sites": [["Sc", "4f", "1/3", "2/3", 0.0616], ["Mn", "6h", 0.8302, 0.6604, 0.25], ["Ru", "2a", 0, 0, 0]], "relaxed_in": "r²SCAN", "starting_structure": "a calculated one from the Alexandria database"}, "values": {"plasma_frequency_eV": 1.7, "rms_fermi_velocity_1e5_m_per_s": 1.73, "resistivity_times_mean_free_path_1e-16_ohm_m2": 31.6, "lowest_plasma_frequency_eV": 1.69, "highest_plasma_frequency_eV": 1.7, "resistivity_times_mean_free_path_along_best_axis_1e-16_ohm_m2": 30.7, "resistivity_times_mean_free_path_along_worst_axis_1e-16_ohm_m2": 33.5}, "ground_state": {"method": "r²SCAN", "program": "dft", "energy_above_hull_meV_per_atom": 3, "magnetic_order": "antiferromagnetic", "kind_of_order_is_decided_in_this_method": false}, "notes_on_the_results": {"notes": ["The plasma frequency is 1.70 eV in the ab plane and 1.69 along c, with a root mean square of 1.70. On their own k-mesh, these sums have 0.60 states per eV and atom at the Fermi level.", "The resistivity times λ is 30.7 × 10⁻¹⁶ Ω m² in the ab plane and 33.5 along c, with a harmonic mean of 31.6.", "The remaining notes are on the crystal's structure and ground state.", "The magnetic order is undecided, since the lowest states are too close to rank with confidence.", "In its magnetic order, a distortion strains the crystal by up to 2.7% and shifts atoms by up to 0.08 Å, which is averaged out in the structure that is given."]}, "run_times": {"this_property": ["r²SCAN single point with band energies, 5 runs (12 atoms, 600 k-points, spin-polarised): from 46 s (bands at 193 k-points) to 97 s (bands at 455 k-points) on 16 vCPUs, summing to 6.1 min.", "BoltzTraP2, band interpolation and Boltzmann transport, 3 runs (12 atoms, 20 bands): from 5 s (78 irreducible k-points) to 6 s (455 irreducible k-points) on 4 vCPUs (AMD EPYC), summing to 16 s.", "Together these used 98 vCPU-minutes."]}}